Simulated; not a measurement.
{"formula": "Ta2O5", "space_group": "Pmmn", "property": "surface energy and band edges", "of": {"face": "(1 1 0)", "termination": "O, with TaO at 0.62 Å beneath it as cut"}, "method": {"name": "r²SCAN on a slab, with HSE06 for the band edges that are marked so", "program": "dft", "known_error": "In our tests on ten faces, ionisation energies were on average 0.4 eV off in HSE06 and 0.8 in r²SCAN, and up to 1.1 and 1.7 too low (MgO), and seven faces' affinities 0.3 and 0.4 eV off on average, and up to 0.9 and 1.2; the surface energy is untested."}, "notes": ["The band edges are the crystal's own, and leave out the face's states in the gap.", "The cut breaks 7.6 Ta–O (1.99 Å) bonds per nm², for the two new faces together.", "The slab is bare and stoichiometric. A learned potential (PET-OMat) chose its cut and starting positions, from which r²SCAN relaxed it, with its middle held. A reconstruction may have been missed.", "The values leave out spin–orbit coupling.", "The remaining notes are on the crystal's structure and ground state.", "The gap in r²SCAN is typically 20 to 30% too narrow, by our tests."], "caution": "The crystal's structure or ground state is in some doubt; see the notes after the results.", "structure": {"origin_choice": 2, "cell": {"a": 3.837, "b": 13.004, "c": 3.876}, "sites": [["Ta", "4e", 0.25, 0.1041, 0.0299], ["O", "2a", 0.25, 0.25, 0.0062], ["O", "4e", 0.25, 0.1008, 0.5095], ["O", "4e", 0.25, 0.5649, 0.9973]], "relaxed_in": "r²SCAN", "starting_structure": "a calculated one from the Materials Project", "slab": {"atoms": 70, "thickness_A": 18.4, "surface_cell": {"a": 3.88, "b": 13.56, "gamma": 90.0}}}, "values": {"surface_energy_J_per_m2": 0.79, "ionisation_energy_eV": 6.92, "electron_affinity_eV": 4.06, "ionisation_energy_hse06_eV": 7.67, "electron_affinity_hse06_eV": 3.81, "gap_at_face_eV": 2.63, "filled_surface_states_above_valence_top_eV": 0.23, "tensile_surface_stress_averaged_over_directions_N_per_m": 4.1, "outer_atoms_move_out_from_slab_middle_A": {"O": -0.12}}, "measured": ["Measured on Ta2O5 (phase not stated): electron affinity 3.3 eV.", "Measured on Ta2O5 (phase not stated): electron affinity 3.2 eV."], "ground_state": {"method": "r²SCAN", "program": "dft", "energy_above_hull_meV_per_atom": 14, "magnetic_order": "none"}, "notes_on_the_results": {"notes": ["The remaining notes are on the crystal's structure and ground state.", "The crystal lies 14 meV per atom above another structure of this formula, one built by analogy with a form of Nb₂O₅, in space group C2/c."]}, "run_times": {"this_property": ["The learned potential PET-OMat, first guess at the structure, which DFT may not use (14 atoms): 9 s on 4 vCPUs (Intel Xeon).", "The learned potential PET-OMat, screening and relaxations of candidate slabs, 3 runs (at most 128 atoms): from 35 s (1 face) to 7.8 min (12 faces) on 16 vCPUs (AMD EPYC), summing to 9.6 min.", "r²SCAN relaxation in a fixed cell, 6 runs (cell with vacuum): from 7 s (28 atoms, 25 k-points, 4 steps) to 44 s (70 atoms, 10 k-points, 8 steps) on 16 vCPUs, summing to 2.1 min.", "r²SCAN single point, 4 runs (cell with vacuum): from 9 s (28 atoms, 36 k-points) to 26 s (70 atoms, 12 k-points) on 16 vCPUs, summing to 70 s.", "r²SCAN single point, 7 runs: from 8 s (14 atoms, 84 k-points) to 95 s (42 atoms, 12 k-points, cell with vacuum) on 4 vCPUs, summing to 3.0 min.", "r²SCAN single point (14 atoms, 36 k-points, cell with vacuum): 3 s on one H100 GPU.", "r²SCAN single point with band energies, 3 runs (cell with vacuum): from 19 s (28 atoms, 36 k-points, bands at 39 k-points) to 48 s (70 atoms, 12 k-points, bands at 21 k-points) on 16 vCPUs (AMD EPYC), summing to 1.9 min.", "r²SCAN single point with band energies, 2 runs (14 atoms, bands at 1 k-point): 8 s (50 k-points) and 8 s (36 k-points) on 4 vCPUs (AMD EPYC).", "HSE06 single point with band energies (14 atoms, 50 k-points, bands at 2 k-points): 13 s on 16 vCPUs (AMD EPYC).", "HSE06 single point, 3 runs (cell with vacuum): from 35 s (14 atoms, 16 k-points) to 3.9 min (42 atoms, 4 k-points) on 16 vCPUs (AMD EPYC), summing to 7.6 min.", "Together these used 6.3 vCPU-hours and 3 s of an H100.", "These runs were for 3 cuts of its faces together."]}}